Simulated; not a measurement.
{"formula": "Cu2CdSiSe4", "space_group": "Pmn2_1", "property": "large polarons", "method": {"name": "r²SCAN, by Fröhlich's model and Feynman's solution of it, from the band masses, the Born charges and the vibrations at Γ", "program": "dft", "known_error": "In our tests on six simple semiconductors and halides, the electrons' coupling lay within 20% of the value that follows from measurements in five (listed by Devreese, arXiv:cond-mat/0004497) and was half of it in CuCl (whose measured phonon we took from memory), and holes, edges of d or f bands and compounds of Pb, Bi or Po weren't tested."}, "notes": ["Spin–orbit coupling is left out. Where an edge is made of the levels of Se, other than s levels, it can change that carrier's mass severalfold, and the other values change with the mass.", "Masses are in electron masses, at the polar phonons' energy from each band edge, and α is the Fröhlich coupling. The model leaves out short-range forces, which can trap a carrier whatever its α.", "Here k is in the reciprocal vectors of the cell that is given.", "The remaining notes are on the crystal's structure and ground state.", "r²SCAN puts Cu's and Ag's filled d levels too high, so such a compound's gap is typically 0.6 to 1.1 eV too narrow, and can close."], "caution": "Some of these results are doubtful; see the notes after them.", "values": {"electron_frohlich_coupling": 0.245, "electron_polaron_binding_meV": 5.9, "electron_polaron_mass_m_e": 0.13, "hole_frohlich_coupling": 0.567, "hole_polaron_binding_meV": 14, "hole_polaron_mass_m_e": 0.68, "mean_longitudinal_polar_phonon_meV": 24}, "structure": {"cell": {"a": 8.016, "b": 6.809, "c": 6.569}, "sites": [["Cu", "4b", 0.2521, 0.1755, 0], ["Cd", "2a", 0, 0.6514, 0.0052], ["Si", "2a", 0, 0.3218, 0.5073], ["Se", "2a", 0, 0.2924, 0.1576], ["Se", "2a", 0, 0.6474, 0.6003], ["Se", "4b", 0.2277, 0.1572, 0.635]], "relaxed_in": "r²SCAN", "starting_structure": "a calculated one from the Materials Project"}, "ground_state": {"method": "r²SCAN", "program": "dft", "energy_above_hull_meV_per_atom": 0, "magnetic_order": "none"}, "notes_on_the_results": {"notes": ["ε∞ is 8.15 and ε₀ is 10.6, and 1/ε∞ − 1/ε₀, as a mean over directions, is 0.0285. The longitudinal polar modes that screen most lie between 11 and 52 meV. One mean stands for them only roughly.", "Electrons, at Γ: the conductivity mass is 0.12, and α uses ⟨√m⟩² = 0.12. Summed over the polar modes, α is 0.25, and with a mean phonon of 24 meV the length √(ħ/2mω) is 36.7 Å. The polaron is bound by 5.9 meV, and its mass is 0.13.", "Holes, at Γ: the conductivity mass is 0.58, and α uses ⟨√m⟩² = 0.71. Summed over the polar modes, α is 0.57, and with a mean phonon of 25 meV the length √(ħ/2mω) is 14.8 Å. The polaron is bound by 14.0 meV, and its mass is 0.68. With the band's anisotropy, the coupling adds to the polaron's mass, to first order, as α = 0.89 would in a round band. By direction and band, the masses run from about 0.15 to 1.7 or more, so one mass stands for them only roughly. Another valley at the zone-boundary point k = (0, 0.5, 0), 0.10 eV further from the gap, is left out.", "Each band within 0.12 eV of an edge is calculated out to 0.4 Å⁻¹ from it, and interpolated smoothly between the calculated directions. The conductivity mass is from the carriers' mean squared speed in those bands, by Boltzmann's weights. Their kT is set to two fifths of the phonons' energy, so that a parabolic band's current would be carried at that energy.", "For the coupling and the range of masses, a band is taken as a parabola in each direction, which understates α and the polaron's mass where it flattens further out. Where it doesn't reach the phonons' energy, the parabola is fitted where it comes nearest to that, and is rough. In the coupling, a split-off band counts by its Boltzmann factor at 300 K, or is left out if it's over 0.04 eV away and flat in some direction. A polaron's mass is the conductivity mass times the factor that Feynman's whole solution gives for the ellipsoid that best fits its band.", "With so narrow a calculated gap, ε∞ and a light band's mass can be far off, and the polarons' values with them."]}, "run_times": {"this_property": ["r²SCAN DFPT Γ-point phonons, permittivity and Born charges with their ground state (16 atoms, 120 k-points, further k-points of its own for the field's response): 5.0 min on 16 vCPUs (AMD EPYC).", "r²SCAN single point with band energies (16 atoms, 72 k-points, bands at 56 k-points): 25 s on 16 vCPUs (AMD EPYC).", "r²SCAN single point with band energies, 3 runs (16 atoms, 72 k-points, bands at 4 k-points): 27 to 41 s each on 4 vCPUs (AMD EPYC), summing to 1.8 min.", "Together these used 93 vCPU-minutes."]}}